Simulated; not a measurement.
{"formula": "Rb3GdI4Br2", "space_group": "C2", "property": "magnetic ground state among collinear orders", "method": {"name": "r²SCAN+rVV10", "program": "dft", "known_error": "On compounds whose moments are Gd's in our tests, it told rightly whether a magnet has a net moment or is an antiferromagnet in 74 of 88, and gave a net moment to 14 of the 68 antiferromagnets. Its competing phases and elements may have used any of our builds. Put on one zero, their energies agreed within 0.13 meV per atom in nine of ten, but about one magnetic run in fifty ended in another state."}, "notes": ["The moments are spins alone, and a site's is that within a sphere whose radius is about 0.4 of its atom's shortest bond.", "The values with spin–orbit coupling rest on a further run, with no atom moved and the spins started along c. All the others leave it out.", "The gap of a halide in r²SCAN+rVV10 is typically 25 to 35% too narrow, by our tests.", "With spin–orbit coupling a gap in r²SCAN+rVV10 is usually too narrow, so it needn't be nearer the real one than the gap without."], "caution": "Some of these results are doubtful; see the notes after them.", "values": {"magnetic_order": "ferromagnetic", "kind_of_order_is_decided_in_this_method": false, "net_moment_μB_per_formula_unit": 7.0, "magnetisation_T": 0.17, "site_moments_μB": {"Gd": 6.98}, "with_spin_orbit": {"sizes_of_spin_moments_μB": {"Gd": 6.95}, "net_spin_moment_μB_per_formula_unit": 6.98}, "without_it_on_the_same_k_points": {"sizes_of_spin_moments_μB": {"Gd": 6.98}, "net_spin_moment_μB_per_formula_unit": 7.0}}, "structure": {"cell": {"a": 8.716, "b": 14.293, "c": 8.347, "beta": 111.93}, "sites": [["Rb", "2a", 0, 0, 0], ["Rb", "2a", 0, 0.3258, 0], ["Rb", "2b", 0, 0.8676, 0.5], ["Gd", "2a", 0, 0.6531, 0], ["I", "4c", 0.1891, 0.6596, 0.7548], ["I", "4c", 0.2322, 0.8021, 0.2366], ["Br", "4c", 0.2211, 0.5143, 0.1998]], "relaxed_in": "r²SCAN+rVV10", "starting_structure": "a calculated one, made by putting other elements into a structure from the Materials Project or the Crystallography Open Database and relaxing it with the learned potential PET-OMat"}, "ground_state": {"method": "r²SCAN+rVV10", "program": "dft", "energy_above_hull_meV_per_atom": 68}, "notes_on_the_results": {"notes": ["The magnetic order is undecided, since the lowest states are too close to rank with confidence. One of them has opposed spins and no net moment, and the values are for another. The spins lie 8.3 Å or more apart and hardly couple, so they would be paramagnetic at all but the lowest temperatures.", "This is the lowest state found from six collinear starts. With the full k-points, and relaxed only where that promised a gain, the best other state, in which the share of Gd–Gd pairs that are opposed is all at 8.35 Å and all at 8.37 Å, lies within 0.1 meV per Gd of it."]}}